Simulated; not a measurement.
{"formula": "GdBi2O4Cl", "space_group": "P4/mmm", "property": "Mössbauer parameters", "of": {"nucleus": "155Gd"}, "method": {"name": "r²SCAN", "program": "dft", "known_error": "In our tests its isomer shifts missed 17 measured ones by 0.02 mm/s on average, of a range of 0.7."}, "notes": ["The parameters are for atoms at rest. Velocities are for the γ ray of 86.5 keV. The coupling is eQVzz, for the ground level's tabulated quadrupole moment Q of +1270 mb (Stone, IAEA, INDC(NDS)-0833, 2021).", "The isomer shift is against a source in SmPd₃, from the density at the nucleus by a straight line that is fitted to the measured shifts of 17 sites. Thirteen of those sites are in closely related silicides, and none is in an oxide. In our tests on three metals, Vzz was 0.4 to 1.6 times the measured one.", "Spin–orbit coupling is left out, which can move the gradients at and beside Gd and Bi. In our tests it moved some heavy elements' by next to nothing, and Bi's in Bi₂Se₃ by over half.", "The gradients are those of the magnetic state, whose order, uneven filling of the orbitals or slight distortion can give a site a gradient or an asymmetry that the structure's symmetry forbids.", "The remaining notes are on the crystal's structure and ground state.", "The gap in r²SCAN is typically 20 to 30% too narrow, by our tests.", "With spin–orbit coupling a gap in r²SCAN is usually too narrow, so it needn't be nearer the real one than the gap without.", "r²SCAN can choose the wrong magnetic order, or give one to a crystal that really has none."], "structure": {"cell": {"a": 3.885, "c": 9.02}, "sites": [["Gd", "1a", 0, 0, 0], ["Bi", "2h", 0.5, 0.5, 0.2787], ["O", "4i", 0, 0.5, 0.157], ["Cl", "1b", 0, 0, 0.5]], "relaxed_in": "r²SCAN", "starting_structure": "a measured one from the Crystallography Open Database"}, "values": {"sites": {"Gd": {"isomer_shift_mm_per_s": 0.53, "quadrupole_coupling_mm_per_s": -3.15, "Vzz_1e21_V_per_m2": -7.15, "asymmetry": 0, "Vzz_axis": "along c"}}}, "ground_state": {"method": "r²SCAN", "program": "dft", "energy_above_hull_meV_per_atom": 0, "magnetic_order": "antiferromagnetic"}, "notes_on_the_results": {"notes": ["No hyperfine field is given, since in our tests at Eu and Gd its contact part was 3 to 8 times the whole measured field."]}, "run_times": {"this_property": ["r²SCAN single point with electric field gradients (16 atoms, 147 k-points, spin-polarised): 59 s on 4 vCPUs (Intel Xeon)."]}}